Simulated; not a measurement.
{"fragment": "SiH2CH3", "formula": "SiCH5", "covered_by": "(Cp)*, 7 in the cell, or 3.9 a nm²", "abbreviations": {"Cp": "cyclopentadienyl, C5H5"}, "face": "C54-TiSi₂(111)", "about": "Part of a network of reactions for the thermal atomic layer deposition of TiSi2 on itself. The slab was cut from the crystal at rev-vdW-DF2's lattice (a = 4.805, b = 8.267, c = 8.541 Å), and is 6.9 Å thick, with its lowest 42% of atoms held and Si outermost. In rev-vdW-DF2 it had the lowest surface energy of 26 endings of 9 low-index faces that aren't polar, each in its smallest cell, at chemical potentials midway between those of the film's equilibria with its two neighbouring solids. In rev-vdW-DF2's tests of this slab with Cl, CO and an adatom, a finer k-mesh than the energies' moved an energy of adsorption by up to 0.01 eV (1.1%), a wider cell (where the site was the same) by 0.006 eV (0.5%), and more held layers by 0.04 eV (3.5%), where the percentages are of those energies' mean size. The film is taken to be this form of the crystal, though it may grow in another, or be amorphous.", "method": "Plane-wave PAW DFT in our DFT code. rev-vdW-DF2 made the structures and vibrations, from starts that learned potentials proposed, and r²SCAN+rVV10, optB88-vdW and RPBE are single points on those structures. optB88-vdW is close kin to rev-vdW-DF2, so their agreement shows little. RPBE has no dispersion, so it binds large fragments too weakly, to the slab and to each other. A star marks what is adsorbed. Energies are electronic, with no zero-point energy unless they say so. PET-MAD ran with D3 dispersion. The slab is Ti32Si64, with its lowest 40 atoms held, in a cell of 1.82 nm² by 25 Å, with a dipole correction. Its k-mesh is 2×2 shifted for structures and 2×2 shifted for energies, which are extrapolated from a Gaussian smearing of 0.2 eV. Each energy had a search for lower electronic states. rev-vdW-DF2's also tested for a magnet, and the other methods have spin only where it found one. In a bond or a structure the slab's atoms are marked (s) and the layer's (l), and z is from the slab's highest atom under the layer alone. Atoms count as bonded within 1.22 times the sum of their covalent radii plus 0.1 Å, and hollows of different stacking aren't told apart. Wavenumbers are with the slab held still, so by the reduced mass the stretch of a bond to one of its atoms is too low, by up to about half where that atom is much the lighter. The layer is held still too, so the stretch of a heavy atom's bond to one of its light atoms can be several times too low. The layer's copies are spectators, and whatever the equation names is added to them. Every structure has that same count, which stay whole on the slab but are arranged anew, and its energy is taken against the layer alone, as its own search arranged it, which needn't be the lowest way. What is added can squeeze the spectators into the rest of a small cell, which can cost more than on a wide face at this coverage. Only a metal atom that is added, bare or in a complex, may bond to spectators, and not if one of its ligands is their like. Any other bond to one counts as another species, and so as another step. Whether such a layer would form, or last at a process's temperature, isn't tested here.", "the_layer_alone_in_rev-vdW-DF2": {"copies_by_their_bonds": {"C to 1 Si": 6, "C to 1 Si and 1 Ti; H to 1 Ti": 1}}, "known_errors": ["Against 9 binding energies of H, O and small molecules on Ru, Rh and Ir, derived from measurements, the mean absolute error was 0.33 eV (29% of the mean size) in rev-vdW-DF2, 0.49 (43%) in r²SCAN+rVV10, 0.33 (29%) in optB88-vdW and 0.29 (25%) in RPBE. In rev-vdW-DF2, all of them were too strong. RPBE's error is mostly that of NH₃ and two alkanes, which it binds too weakly or not at all. In rev-vdW-DF2, 7 differences between them of over 0.2 eV (0.61 on average) were 25% off, and 100% had the right sign. So rev-vdW-DF2 missed our pass mark (0.2 eV and 25%, with differences under 50% off and 85% right in sign). Trends between faces are barely tested. No measured case had a halogen, a precursor or a large ligand, or was on Mo or a compound.", "That check is of clean faces. Among spectators only two values were checked, water's binding among O on Ru and CO's barrier to burning among O on Rh (with 0.44 of a layer, against the measured 0.5), and the mean absolute error was 0.18 eV (20% of the mean size) in rev-vdW-DF2, 0.33 (37%) in r²SCAN+rVV10, 0.18 (21%) in optB88-vdW and 0.27 (30%) in RPBE. These are too few for a pass.", "A lower arrangement may exist. A fragment that is no step's reactant has seldom had such a start.", "Of 161 random states and tops on covered faces, a search twice as long from another seed found one lower by over 0.1 eV for 29 (18%), by 1.12 eV at most, and only a higher one for 25. It found one for 1 of the 2 that had none.", "In 14 random cases with no spin in the narrower cells, VASP's r²SCAN+rVV10 gave the saddles' heights over their two ends within 0.008 eV of this program's on average (1.0% of their mean size), and 0.04 eV at worst."], "search": "The learned potential PET-MAD relaxed 72 starts, and then 32 changes to the lowest. Some were set aside, as a spectator rose out of contact with the slab (25 starts); it bonded to a spectator (9 starts); two spectators came within bonding distance (4 starts); one of the slab's atoms left its site (3 starts); it broke up (1 start); a spectator broke up (1 start). Another learned potential relaxed the lowest again. DFT relaxed 4 of the proposed structures.", "reaction": "CH4(g) + SiH4(g) → SiH2CH3* + 1.5 H2(g)", "its_energy_eV": {"covered": {"rev-vdW-DF2": 0.32, "r²SCAN+rVV10": 0.24, "optB88-vdW": 0.27, "RPBE": 1.17, "range": "0.93 eV, 186% of their mean size (0.08 eV without RPBE)", "signs": "agree"}, "clean": {"rev-vdW-DF2": -0.29, "r²SCAN+rVV10": -0.3, "optB88-vdW": -0.25, "RPBE": 0.34}}, "rise_from_the_clean_face_eV": {"rev-vdW-DF2": 0.61, "r²SCAN+rVV10": 0.54, "optB88-vdW": 0.52, "RPBE": 0.83, "range": "0.31 eV, 50% of their mean size (0.09 eV without RPBE)", "signs": "agree"}, "in_rev-vdW-DF2": {"bonded": "Si to 1 Si and 1 Ti; H to 1 Ti", "bonded_on_the_clean_face": "Si to 1 Si and 1 Ti; H to 1 Ti", "bonds_to_the_slab_Å": {"Si5–Si(s)": [2.3], "Si5–Ti(s)": [2.93], "H7–Ti(s)": [1.98]}, "own_bonds_Å": {"C1–H2": 1.1, "C1–H3": 1.1, "C1–H4": 1.1, "C1–Si5": 1.89, "Si5–H6": 1.5, "Si5–H7": 1.57}, "bader_charge_e": -0.07, "bader_charges_e": {"C1": -0.71, "H2": 0.02, "H3": 0.02, "H4": 0.04, "Si5": 1.86, "H6": -0.64, "H7": -0.66}, "work_function_eV": {"the_layer_alone": 4.3, "with_it": 4.17}, "wavenumbers_cm-1": "87 117 141 164 204 293 420 645 673 706 743 858 1132 1233 1400 1407 1656 2115 2944 3008 3057", "to_the_nearest_spectators_Å": ["H4–H(l) 2.17", "H6–H(l) 2.24", "Si5–H(l) 2.96"], "structure_Å": "C1 0.00 0.00 3.15; H2 0.81 -0.48 3.72; H3 -0.95 -0.22 3.67; H4 0.16 1.08 3.15; Si5 -0.05 -0.77 1.42; H6 0.14 -2.24 1.57; H7 1.24 -0.24 0.68; Ti(s) 0.82 0.14 -1.22; Si(s) -1.58 -0.41 -0.26; H(l) -0.41 2.39 1.52; H(l) 1.88 -2.94 2.79; H(l) 2.74 -0.77 2.41"}, "notes": ["Some of the clean face's values are from a cell of another width."], "run_times": ["a search for a fragment's layers with the learned potential PET-MAD (216 atoms): 9,488 s on 16 vCPUs (AMD EPYC).", "anneals by molecular dynamics, and relaxations with a learned potential, and not DFT (166 atoms): 108 s on one shared H100.", "relaxations with a learned potential, and not DFT, 2 runs (166 to 173 atoms): 2 to 3 s each on one shared H100.", "rev-vdW-DF2 relaxation of a slab in our DFT code, 8 runs (166 to 173 atoms): 346 to 1,077 s each on 16 vCPUs (AMD EPYC, Intel Xeon).", "rev-vdW-DF2 single point on a slab in our DFT code, with a search for lower electronic states, 3 runs (166 to 173 atoms): 70 to 288 s each on 16 vCPUs (AMD EPYC).", "a search for a fragment's poses with the learned potential PET-MAD (103 atoms): 246 s on 16 vCPUs (AMD EPYC).", "a search for a fragment's poses among spectators with the learned potential PET-MAD (173 atoms): 1,330 s on 16 vCPUs (AMD EPYC).", "r²SCAN+rVV10 single point on a slab in our DFT code, with a search for lower electronic states, 2 runs (166 to 173 atoms): 147 to 254 s each on 16 vCPUs (AMD EPYC, Intel Xeon).", "optB88-vdW single point on a slab in our DFT code, with a search for lower electronic states, 2 runs (166 to 173 atoms): 44 to 72 s each on 16 vCPUs (AMD EPYC, Intel Xeon).", "RPBE single point on a slab in our DFT code, with a search for lower electronic states, 2 runs (166 to 173 atoms): 40 to 46 s each on 16 vCPUs (AMD EPYC, Intel Xeon).", "rev-vdW-DF2 force constants of an adsorbate by finite differences in our DFT code, 2 runs (173 atoms): 338 to 1,129 s each on 16 vCPUs (AMD EPYC, Intel Xeon)."]}